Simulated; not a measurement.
{"formula": "Fe2Al3", "space_group": "I4/mmm", "property": "electric field gradients and quadrupole couplings", "method": {"name": "r²SCAN", "program": "dft", "known_error": "In our tests on 74 crystals, none a known magnet or with a U, 83 quadrupole couplings lay typically 10% from the measured ones, but small ones can be far off, and in four salts with nearly degenerate d orbitals Fe's Mössbauer splittings were mostly 1.6 to 3 times too large."}, "notes": ["The gradients are for atoms at rest. Vzz is the tensor's principal value of largest size. A coupling is the size of eQVzz/h, for the isotope's tabulated quadrupole moment Q (Stone, IAEA, INDC(NDS)-0833, 2021). A site's number counts its element's sites in the structure's order.", "The gradients are those of the magnetic state, whose order, uneven filling of the orbitals or slight distortion can give a site a gradient or an asymmetry that the structure's symmetry forbids. Where it makes a site's atoms differ, the largest is given. An NQR line leaves out the hyperfine field of that order, which would split it.", "The remaining notes are on the crystal's structure and ground state.", "r²SCAN puts the magnetic metals Cr, Fe and Co too low in energy beside many of their compounds, so one that has been made can seem unstable, most of all where that element is among its competing phases.", "r²SCAN can give a metal moments that are too large, or that the real one lacks, and can choose the wrong order."], "caution": "Some of these results are doubtful; see the notes after them.", "values": {"sites": {"Fe": {"Vzz_1e21_V_per_m2": 0.47, "asymmetry": 0.25}, "Al1": {"Vzz_1e21_V_per_m2": -0.3, "asymmetry": 0.21, "Vzz_axis": "along c (towards a neighbouring Al)", "isotope": "27Al", "quadrupole_coupling_size_MHz": 1.05, "highest_NQR_line_MHz": 0.312}, "Al2": {"Vzz_1e21_V_per_m2": 0.39, "asymmetry": 0.29, "Vzz_axis": "along c (towards a neighbouring Al)", "isotope": "27Al", "quadrupole_coupling_size_MHz": 1.38, "highest_NQR_line_MHz": 0.406}}}, "structure": {"cell": {"a": 2.956, "c": 14.215}, "sites": [["Fe", "4e", 0, 0, 0.3987], ["Al", "2a", 0, 0, 0], ["Al", "4e", 0, 0, 0.1894]], "relaxed_in": "r²SCAN", "starting_structure": "a calculated one from the Alexandria database"}, "ground_state": {"method": "r²SCAN", "program": "dft", "energy_above_hull_meV_per_atom": 56, "magnetic_order": "antiferromagnetic"}, "notes_on_the_results": {"notes": ["By Löwdin's projections, Al1's p orbital along the axis of Vzz holds 0.79 electrons, and the two across it 0.82 each on average; Al2's p orbital along the axis of Vzz holds 0.77 electrons, and the two across it 0.76 each on average. These counts move charge from anions to cations, so they compare only between sites with like neighbours, and to about 0.03 electron. In our tests an imbalance of under 0.2 electron followed the gradient poorly.", "At Fe, a coarser mesh of k-points may change the gradient by up to a quarter, or by 0.04 × 10²¹ V/m² where it is small."]}, "run_times": {"this_property": ["r²SCAN single point with electric field gradients, 2 runs (10 atoms, spin-polarised): 32 s (1,500 k-points) and 55 s (3,234 k-points) on 16 vCPUs (AMD EPYC).", "r²SCAN single point (10 atoms, 768 k-points, spin-polarised): 20 s on 16 vCPUs (AMD EPYC).", "Together these used 29 vCPU-minutes."]}}